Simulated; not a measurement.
{"formula": "SbI3", "space_group": "R-3", "property": "relaxed structure and ground state", "method": {"name": "vdW-DF3-opt2", "program": "VASP 6.6.1", "in_general": "The crystal is relaxed with density functional theory in VASP, a plane-wave PAW code, using vdW-DF3-opt2, a nonlocal van der Waals functional, with spin. DFT starts from a learned potential's guess (PET-MAD or PET-OMat) where that lies near the starting structure, and from the starting structure too where the guess goes far. A few collinear magnetic orders are tried wherever a moment survives, and the relaxation keeps the starting symmetry unless such an order lowers it. All this is at 0 K, for perfectly ordered crystals, without zero-point energy, spin–orbit coupling or a Hubbard U. VASP gives the energies, forces and stresses, and our own optimiser moves the atoms and the cell, with the stress corrected for the finite cutoff.", "caveats": ["Spin–orbit coupling, which is left out, may narrow this gap. In our tests on 207 iodides, pooled over methods from PBE and r²SCAN to hybrids and G₀W₀, it took 0.2 eV off the gap in the median, and up to 0.5."]}, "values": {"volume_Å3_per_atom": 40.48, "density_g_per_cm3": 5.15, "formation_energy_eV_per_atom": -0.325, "band_gap_eV": 1.93, "least_direct_gap_eV": 1.94, "magnetic_order": "none"}, "structure": {"cell": {"a": 7.406, "c": 20.457}, "sites": [["Sb", "6c", 0, 0, 0.1673], ["I", "18f", 0.0013, 0.3359, 0.9205]], "relaxed_in": "vdW-DF3-opt2", "starting_structure": "a measured one from the Crystallography Open Database", "before_relaxation": {"space_group": "R-3", "cell": {"a": 7.48, "c": 20.9}, "sites": [["Sb", "6c", 0, 0, 0.182], ["I", "18f", 0.002, 0.3415, 0.9195]]}}, "measured": ["Measured at an unlisted temperature: a = 7.480 Å and c = 20.900 Å (Zeitschrift für Kristallographie 123, 67, 1966; COD 8104286). The relaxed volume is 4.0% smaller. In the measured cell, the relaxed fractional coordinates put every atom within 0.31 Å of its measured place."], "notes_on_the_results": {"notes": ["Relaxed SbI₃: space group R-3, 8 atoms in the primitive cell, 40.48 Å³ per atom, 5.15 g/cm³", "Neighbours: Sb has 6 I (3 at 3.03 and 3 at 3.06 Å) [SbI₆ octahedron]. I has 2 Sb at 3.03 and 3.06 Å (89° apart).", "The strongest bonds, judged by their lengths, form layers, and the shortest contact between those is I–I at 4.07 Å.", "DFT ends in this structure both from the starting structure and from a learned potential's guess.", "Formation energy: −0.325 eV per atom, from rhombohedral Sb (space group R-3m) and solid I₂ (space group Cmce).", "Magnetism: no moments survive from a start with parallel spins.", "Band gap (vdW-DF3-opt2): 1.93 eV, indirect, from a point near k = (0.08, 0.08, 0.9) to a point near k = (0, 0, 1). At their nearest, the two edges' k-points lie 0.14 Å⁻¹ apart. The least direct gap is 1.94 eV, at a point near k = (0, 0, 1). Spin–orbit coupling, which is left out, may narrow this gap. In our tests on 207 iodides, pooled over methods from PBE and r²SCAN to hybrids and G₀W₀, it took 0.2 eV off the gap in the median, and up to 0.5. Here k is in the reciprocal axes of the conventional cell."]}, "run_times": {"this_calculation": ["VASP, vdW-DF3-opt2 single point, 2 runs (8 atoms, 16 k-points, spin-polarised, light settings): 15 to 24 s each on 16 vCPUs.", "The learned potential PET-OMat, finite-difference Hessian to precondition DFT's relaxation, 3 runs (8 atoms): 13 s each on 4 vCPUs (AMD EPYC), summing to 39 s.", "VASP, vdW-DF3-opt2 relaxation, 3 runs (8 atoms): from 73 s (16 k-points, 5 steps) to 2.1 min (4×4×4 k-mesh, 3 steps) on 16 vCPUs, summing to 4.9 min.", "VASP, vdW-DF3-opt2 single point with band energies (8 atoms, 3×3×3 k-mesh, bands at 157 k-points): 2.8 min on 16 vCPUs (Intel Xeon).", "Together these used 2.3 vCPU-hours."]}}